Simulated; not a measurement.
{"formula": "CaSi2O5", "space_group": "P-1", "property": "point defect", "of": {"defect": "Al on Si's site", "site": ["Si", "1a", 0, 0, 0]}, "method": {"name": "r²SCAN supercell at one k-point, searched from several starting structures in PBEsol, relaxed in VASP, given its energies by single points in our DFT code, corrected for its size, and set against HSE06's band edges", "program": "VASP 6.6.1 for the supercells' structures, with our DFT code for their energies, our DFT code for the band edges and the permittivity, and pydefect 0.10.1 for the correction", "known_error": "Twenty-four acceptors' levels were 0.26 eV from measured ones on average, and mostly too deep, and localised holes were up to 0.8 eV too deep; formation energies were 0.5 eV off for Schottky and Frenkel pairs, nearly all in halides, and a like calculation of neutral oxygen vacancies was 0.8 eV off. All those tests but the oxygen vacancies' had VASP's energies for the supercells, and not our DFT code's. The cells weren't relaxed again in our DFT code, which would usually change the energies only slightly. A capture's relaxation and emission peak are more sensitive to that."}, "notes": ["The remaining notes are on the crystal's structure and ground state.", "The measured crystal that matches it was made under high pressure, and may be only metastable at normal pressure.", "The gap in r²SCAN is typically 20 to 30% too narrow, by our tests."], "caution": "Some of these results are doubtful; see the notes after them.", "values": {"host_band_gap_eV": 6.94, "stable_charges": [0, -1], "further_charges_may_be_stable": true, "transition_levels": [{"charges": "0/-1", "above_valence_band_eV": 1.61, "below_conduction_band_eV": 5.33, "kind": "hole localised at the defect"}], "formation_energy_with_fermi_level_at_valence_band_top_eV": {"0": 0.95, "-1": 2.56}, "formation_energy_with_fermi_level_in_mid_gap_eV": -0.91, "growth_for_these_energies": {"favours_the_defect": "most", "chemical_potentials_from_elements_at_0_K_eV": {"Al": -6.9, "Si": -6.86}, "in_equilibrium_with": ["the phases into which the crystal would decompose, in its place", "O₂ gas at 1000 K and 1 bar", "solid SiO₂ from the Materials Project", "solid CaSiO₃ from the Materials Project", "solid Ca₃Al₂Si₃O₁₂ from the Materials Project"]}, "unpaired_electrons": {"0": 1, "-1": 0}, "capture_of_a_carrier": {"charge_before": 0, "captures": "electron", "zero_phonon_line_eV": 5.33, "relaxation_energy_eV": 1.61, "mean_phonon_energy_meV": 81, "huang_rhys_factor": 19.8, "classical_barrier_to_nonradiative_capture_eV": 2.14, "emission_peak_if_radiative_eV": 3.71, "emission_width_at_300_K_eV": 0.89}}, "structure": {"cell": {"a": 6.52, "b": 7.243, "c": 7.55, "alpha": 69.52, "beta": 81.62, "gamma": 84.79}, "sites": [["Ca", "2i", 0.113, 0.5291, 0.2134], ["Ca", "2i", 0.318, 0.9587, 0.3202], ["Si", "1a", 0, 0, 0], ["Si", "1h", 0.5, 0.5, 0.5], ["Si", "2i", 0.1581, 0.1841, 0.5785], ["Si", "2i", 0.3, 0.7468, 0.778], ["Si", "2i", 0.3739, 0.3015, 0.93], ["O", "2i", 0.025, 0.8477, 0.2417], ["O", "2i", 0.0696, 0.199, 0.387], ["O", "2i", 0.1204, 0.8054, 0.9339], ["O", "2i", 0.2167, 0.496, 0.9002], ["O", "2i", 0.2496, 0.3998, 0.5386], ["O", "2i", 0.2537, 0.1002, 0.9853], ["O", "2i", 0.3263, 0.9985, 0.6338], ["O", "2i", 0.3846, 0.6893, 0.5809], ["O", "2i", 0.4499, 0.6573, 0.2554], ["O", "2i", 0.4779, 0.2761, 0.1231]], "relaxed_in": "r²SCAN", "starting_structure": "a measured one from the Crystallography Open Database"}, "ground_state": {"method": "r²SCAN", "program": "our DFT code", "energy_above_hull_meV_per_atom": 62, "magnetic_order": "none"}, "notes_on_the_results": {"notes": ["Charges from +1 to −1 were calculated, in a supercell of 128 atoms whose images lie 10.4 Å apart. There, at one mean-value k-point, away from Γ, VASP relaxed twelve defect structures with PBEsol, and then, with r²SCAN, the best at each charge that the defect held. A relaxation stops, often at its first step in the second functional, once it is predicted to gain under 4 meV more in the first or 8 meV in the second, and that gain is counted. One that runs out of steps may have up to 50 meV left. The size correction (after Kumagai and Oba) uses a static permittivity of 8.5 to 10.2 by axis. Of three sites it is on the one that is lowest at a charge of −1, by 0.03 and 0.51 eV in PBEsol. Its other charges were started only there, and on another site its levels may differ. Of the five sites that Si has, only three were calculated.", "Aligned by the mean electrostatic potential, HSE06's valence-band top lies 0.86 eV below r²SCAN's, and its conduction-band bottom 0.22 eV above r²SCAN's, whose gap is 5.85 eV with the supercell's settings. Unless it is said below, a deep level stays put while those edges move, so its depth changes by that edge's shift.", "The formation energies and levels are from single points in our DFT code with r²SCAN, at the same k-point, on the structures that VASP relaxed: the perfect cell's and the defect's at charges of +1, 0 and −1, and also as the trapped hole distorts it. The elements' energies are our DFT code's too, as the chemical potentials are. The structures, the spins, the orbitals that decide which states count and the relaxation that follows a capture are VASP's. So are r²SCAN's own gap and band edges above, and the energy by which the perfect crystal traps a carrier, which therefore compares only roughly with the energies here.", "At the level (0/−1) the hole is localised on a single O (one with 1 Al, 1 Ca and 1 Si neighbours). Its energy is taken from the orbital that it empties, in the distorted cell with that orbital filled, since r²SCAN would spread it out, and moves with the valence-band top from r²SCAN to HSE06. It isn't known whether the defect can turn positive, since no starting structure put a second hole into the first one's distortion.", "At a charge of −1, it has 6 O at 1.81 to 1.94 Å, where Si had 6 O at 1.74 to 1.84 Å. At a charge of 0 the defect has the localised hole. 72% of its orbital is on one O, with 15% on another O nearby. The first O's bond to Si, of 1.63 Å, lengthens by 0.04 Å, its bond to Al, of 1.82 Å, lengthens by 0.10 Å, and its bond to Ca, of 2.30 Å, lengthens by 0.30 Å. The O moves 0.21 Å relative to those neighbours.", "These energies put the crystal 62 meV per atom above its competing phases of other formulas, so it is taken as level with them, which narrows the chemical potentials' range or fixes them.", "At a charge of 0 the defect can capture an electron from the conduction-band bottom, which frees 5.33 eV. The atoms then move, by 2.0 amu^½ Å in mass-weighted distance, and give 1.61 eV to phonons, so the emission peaks at 3.71 eV. Of that relaxation, 0.37 eV is the correction for the cell's size, mostly for the ions' polarisation beyond it. The motion and its forces are only those within the cell. By the forces that set off that motion, the phonons' mean energy is 81 meV, and so the Huang–Rhys factor is 20. That makes the band 0.85 eV wide at half its height in the cold, and 0.89 eV at 300 K. The two states' parabolas cross 2.1 eV up, which is the classical barrier to capture without light. Any error in HSE06's gap passes into these energies. Stiff modes rule the phonons' mean energy, so the Huang–Rhys factor is a lower bound. The electron is taken from its band's edge, though by this method it first traps itself in this crystal, by 0.50 eV, which would lower the zero-phonon line by as much. In our tests in GaN, this method's emission peaks were 0.15 to 0.9 eV too low.", "By this method a hole also traps itself in the perfect crystal, by 0.84 eV, so no more than the rest of its depth binds it to the defect.", "With the Fermi level at the valence-band top, the formation energy is 2.40 eV at a charge of +1. By these runs that charge is never stable, and in a larger cell the defect may not keep it.", "O₂ is taken as no richer than at 1000 K and 1 bar, and all else is at 0 K. With the Fermi level less than 4.37 eV below the conduction-band bottom its energy is below zero, so it would form until it had pushed the Fermi level back. No growth is in equilibrium with so unstable a crystal. Its own atoms' chemical potentials are on average 0.06 eV higher than those that are used, and one element's may be many times that, which would shift the formation energies, but not the levels.", "Only the nearest neighbours are listed, so longer bonds may be left out. HSE06 often makes so wide a gap too narrow, by a few tenths of an eV or, in the widest, by over 2 eV, so levels may lie further from one edge or both than is given, and one just inside the true gap may be missed. The edges' error also passes into the formation energies of charged states, and of those with a shallow or localised carrier.", "Another form of this crystal is 1 meV per atom lower, so this one may be unstable to a distortion that this supercell can't hold."]}, "run_times": {"this_property": ["Our DFT code, r²SCAN single point (32 atoms, 36 k-points): 7 s on 16 vCPUs (AMD EPYC).", "Our DFT code, HSE06 single point with band energies (32 atoms, 18 k-points, bands at 2 k-points): 1.8 min on 16 vCPUs (AMD EPYC).", "Our DFT code, r²SCAN single point with band energies (32 atoms, 60 k-points, bands at 4 k-points): 11 s on 16 vCPUs (AMD EPYC).", "Our DFT code, r²SCAN DFPT Γ-point phonons, permittivity and Born charges with their ground state (32 atoms, 36 k-points, further k-points of its own for the field's response): 86 s on 16 vCPUs (AMD EPYC).", "pydefect, finite-size charge corrections, 21 runs: 2 to 6 s each on 4 vCPUs, summing to 57 s.", "Our DFT code, r²SCAN single point, 5 runs (128 atoms, 1 k-point): from 45 s (charged cell) to 96 s (spin-polarised) on 4 vCPUs (Intel Xeon), summing to 4.9 min.", "Our DFT code, r²SCAN single point with band energies (32 atoms, 60 k-points, bands at 14 k-points): 41 s on 4 vCPUs (Intel Xeon).", "Its runs, timed or not, include those on the perfect crystal, and any on an element, but not those behind its hull of competing phases."]}}